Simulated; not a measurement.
{"formula": "YMgPt4", "space_group": "F-43m", "property": "relaxed structure and formation energy", "method": {"name": "r²SCAN", "program": "our DFT code", "known_error": "On alloys and other crystals with few anions or none in our tests, it missed measured formation enthalpies by 0.05 eV per atom and volumes by 1.5% on average. Its competing phases and elements may have used any of our builds. Put on one zero, their energies agreed within 0.13 meV per atom in nine of ten, but about one magnetic run in fifty ended in another state."}, "notes": ["A learned potential took the relaxation's first steps, and DFT finished it. No distortion of lower symmetry was looked for, except any that an order of spins or orbitals brings, so the crystal may be unstable against one.", "The values with spin–orbit coupling rest on a further run, with no atom moved. All the others leave it out. In our tests on six compounds, our DFT code and VASP differed by 0.01 eV per atom on average in the coupling's effect on the formation energy.", "The hull is built from a list of measured and predicted phases of these elements, in the same method. Most of those were relaxed by a learned potential and then loosely by DFT, which in a few left the potential's cell as it was.", "In our tests the cohesive energies of 22 transition metals missed by 0.4 eV per atom on average, and a compound carries its elements' errors in proportion.", "The states at the Fermi level are averaged over about 0.1 eV.", "The formation energy is relative to hcp Y (ferromagnetic in r²SCAN, unlike the real metal; the moments lower that metal by about 40 meV per Y atom), hcp Mg and fcc Pt.", "Our list of phases has no other structure of this formula, so none was compared."], "structure": {"cell": {"a": 7.544}, "sites": [["Y", "4a", 0, 0, 0], ["Mg", "4c", 0.25, 0.25, 0.25], ["Pt", "16e", 0.6243, 0.6243, 0.6243]], "relaxed_in": "r²SCAN", "before_relaxation": {"source": "a calculated one from the Alexandria database", "space_group": "F-43m", "cell": {"a": 7.601}, "sites": [["Y", "4a", 0, 0, 0], ["Mg", "4c", 0.25, 0.25, 0.25], ["Pt", "16e", 0.6244, 0.6244, 0.6244]]}}, "values": {"formation_energy_eV_per_atom": -0.969, "energy_above_hull_meV_per_atom": 39, "cohesive_energy_eV_per_atom": 5.73, "band_gap_eV": 0.0, "states_at_fermi_level_per_eV_per_atom": 0.36, "unenhanced_sommerfeld_coefficient_mJ_per_K2_per_mol_of_atoms": 0.85, "density_g_per_cm3": 13.83, "volume_Å3_per_atom": 17.89, "magnetic_order": "none", "formation_energy_with_spin_orbit_eV_per_atom": -0.953, "band_gap_with_spin_orbit_eV": 0.0, "states_at_fermi_level_with_spin_orbit_per_eV_per_atom": 0.46, "dimensions_of_bonding": 3, "is_polar": false, "nearest_neighbours_Å": {"Pt–Pt": 2.65, "Mg–Pt": 3.13, "Y–Pt": 3.13}, "neighbours": {"Y": "12 Pt at 3.13 Å and 4 Mg at 3.27 Å", "Mg": "12 Pt at 3.13 Å and 4 Y at 3.27 Å", "Pt": "6 Pt (3 at 2.65 and 3 at 2.68 Å), 3 Mg at 3.13 Å and 3 Y at 3.13 Å [icosahedron]"}, "lowest_mixture_of_other_formulas": [{"formula": "YPt3", "space_group": "Pm-3m", "share_of_atoms": 0.667, "formation_energy_eV_per_atom": -1.057, "structure_is_from": "the Materials Project"}, {"formula": "MgPt", "space_group": "P4/mmm", "share_of_atoms": 0.333, "formation_energy_eV_per_atom": -0.912, "structure_is_by_analogy": true}], "energy_above_that_mixture_meV_per_atom": 39}, "notes_on_the_results": {"notes": ["The relaxed crystal is itself among the listed phases, one built by analogy with a form of YMgNi₄.", "No lower state came from starting with parallel spins."]}, "run_times": {"relaxation_and_ground_state": ["The learned potential PET-MAD, first guess at the structure, which DFT may not use (6 atoms): 12 s on 4 vCPUs (Intel Xeon).", "Our DFT code, r²SCAN single point, 5 runs (6 atoms): from 5 s (7×7×7 k-mesh, light settings) to 9 s (9×9×9 k-mesh) on 4 vCPUs (AMD EPYC), summing to 37 s.", "Our DFT code, r²SCAN relaxation (6 atoms, 7×7×7 k-mesh, 4 steps): 10 s on 4 vCPUs (AMD EPYC).", "Our DFT code, r²SCAN single point with band energies (6 atoms, 432 k-points, bands at 72 k-points): 10 s on 4 vCPUs (AMD EPYC).", "Our DFT code, r²SCAN single point with density of states (6 atoms, 6×6×6 k-mesh, 12×12×12 k-mesh for the density of states): 10 s on 4 vCPUs (AMD EPYC).", "Our DFT code, r²SCAN+SOC single point with density of states (6 atoms, 6×6×6 k-mesh, 12×12×12 k-mesh for the density of states): 11 s on 16 vCPUs (AMD EPYC).", "Together these used 8.2 vCPU-minutes."]}}